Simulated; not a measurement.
{"formula": "CsSrH2F", "space_group": "P4/mmm", "property": "Bader charges", "method": {"name": "r²SCAN, with Bader's analysis of the density", "program": "our DFT code", "known_error": "In our tests on over 100 crystals, our DFT code's and VASP's mean charges of an element differed by 0.01 e in the median, and by about 0.3 e at most, in perchlorates, where our DFT code's match a calculation with all the electrons."}, "notes": ["A Bader charge is not an oxidation state: in a salt it's usually smaller, and in an alloy it also counts how the atoms share the space.", "Our own script averages the atoms' charges, and gives any maximum of the density on a bond between two like atoms of a non-metal or metalloid to those atoms.", "The remaining notes are on the crystal's structure and ground state.", "The gap in r²SCAN is typically 20 to 30% too narrow, by our tests."], "structure": {"cell": {"a": 4.845, "c": 4.767}, "sites": [["Cs", "1a", 0, 0, 0], ["Sr", "1d", 0.5, 0.5, 0.5], ["H", "2e", 0, 0.5, 0.5], ["F", "1c", 0.5, 0.5, 0]], "relaxed_in": "r²SCAN", "starting_structure": "a calculated one from the Alexandria database"}, "values": {"mean_charges_e": {"Cs": 0.82, "Sr": 1.58, "H": -0.76, "F": -0.88}, "mean_basin_volumes_Å3": {"Cs": 39.3, "Sr": 19.1, "H": 17.4, "F": 18.8}}, "ground_state": {"method": "r²SCAN", "program": "our DFT code", "energy_above_hull_meV_per_atom": 30, "magnetic_order": "none"}, "run_times": {"this_property": ["Our DFT code, r²SCAN single point with Bader charges (5 atoms, 320 k-points): 7 s on 4 vCPUs (Intel Xeon)."]}}